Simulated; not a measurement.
{"formula": "TiFeRuGe", "space_group": "F-43m", "property": "dielectric response", "method": {"name": "r²SCAN perturbation theory, at 0 K", "program": "dft", "known_error": "In our tests against measurements, in r²SCAN, electronic permittivities over 5, in transition metals' compounds, were typically 16% too high (12 crystals), and static ones over 40 were from 6 to 130% too high, the largest worst (8, mostly measured at room temperature)."}, "notes": ["In our tests on crystals that have gaps under 1.5 eV and no Pb or Bi, the electronic permittivity was up to 40% off.", "The indices and the reflectance, at normal incidence, hold well below the gap and above the vibrations, and the polarisability is by Clausius and Mossotti's relation.", "The listed frequencies are harmonic, at Γ and transverse, with each degenerate set given once. Stability away from Γ wasn't calculated.", "The static permittivity is for a cell that keeps its shape, so it leaves out any part from a piezoelectric strain.", "The remaining notes are on the crystal's structure and ground state.", "r²SCAN puts the magnetic metals Cr, Fe and Co too low in energy beside many of their compounds, so one that has been made can seem unstable, most of all where that element is among its competing phases.", "In an intermetallic compound, boride, carbide or silicide of a transition metal, the gap in r²SCAN can be too wide as well as too narrow."], "caution": "Some of these results are doubtful; see the notes after them.", "structure": {"cell": {"a": 5.907}, "sites": [["Ti", "4a", 0, 0, 0], ["Fe", "4c", 0.25, 0.25, 0.25], ["Ru", "4d", 0.75, 0.75, 0.75], ["Ge", "4b", 0.5, 0.5, 0.5]], "relaxed_in": "r²SCAN", "starting_structure": "a calculated one from the Open Quantum Materials Database"}, "values": {"static_permittivity": 55.0, "electronic_permittivity": 29.2, "ionic_permittivity": 25.8, "refractive_index": 5.4, "principal_refractive_indices": [5.401, 5.401, 5.401], "birefringence": 0.0, "reflectance_below_the_gap": 0.473, "electronic_polarisability_Å3_per_formula_unit": 11.1, "static_permittivity_tensor": [[55.0, 0, 0], [0, 55.0, 0], [0, 0, 55.0]], "electronic_permittivity_tensor": [[29.2, 0, 0], [0, 29.2, 0], [0, 0, 29.2]], "born_charges_e": [{"site": "Ti", "mean": 5.88}, {"site": "Fe", "mean": -4.86}, {"site": "Ru", "mean": -5.44}, {"site": "Ge", "mean": 4.43}], "infrared_active_frequencies_cm-1": [224, 267, 273], "permittivity_that_each_adds": [10.0, 14.0, 1.83], "other_optical_frequencies_cm-1": [], "highest_polar_longitudinal_frequency_cm-1": 350}, "ground_state": {"method": "r²SCAN", "program": "dft", "energy_above_hull_meV_per_atom": 84, "magnetic_order": "none"}, "notes_on_the_results": {"notes": ["The k-mesh may be coarse for the vibrations. It wasn't refined further, since a small error in their forces would change the static permittivity by under 4%.", "The least direct gap is only 0.45 eV in r²SCAN, whose gaps are usually too narrow, so the electronic permittivity and the figures that grow with it may be too large. In our tests r²SCAN's ε∞ was 7% above measurement in GaAs, but 29% in Cu₂O, whose band edge has d states.", "Of the 25.8 that the ions add to the mean permittivity, 14.0 comes from the vibration at 267 cm⁻¹ (kinetic energy 60% Ti and 39% Fe) and 10.0 from that at 224 cm⁻¹ (73% Ge and 15% Ru). The polar vibrations' mean frequency, weighted by what each adds and taken over inverse squares, is 248 cm⁻¹.", "The lowest optical vibration's kinetic energy is 73% Ge and 15% Ru, and the highest one's 48% Ru, 31% Fe and 20% Ti."]}, "run_times": {"this_property": ["r²SCAN DFPT Γ-point phonons, permittivity and Born charges with their ground state (4 atoms, 9×9×9 k-mesh, 14×14×14 k-mesh for the density and further k-points of its own for the field's response): 50 s on 4 vCPUs (Intel Xeon)."]}}